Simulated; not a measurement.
{"formula": "Ni3VTe4", "space_group": "P-43m", "property": "magnetocrystalline anisotropy and orbital moments", "method": {"name": "r²SCAN with spin–orbit coupling, by second variation with a local stand-in for r²SCAN's exchange–correlation kernel in the spins' response", "program": "dft", "known_error": "We haven't tested its orbital moments against measurements."}, "notes": ["Orbital moments are means over a site's atoms, within atomic spheres, in second variation, and positive where parallel to the atom's spin.", "The finest k-mesh has 256 points, with 109 empty bands and a smearing of 0.1 eV.", "The remaining notes are on the crystal's structure and ground state.", "r²SCAN can give a metal moments that are too large, or that the real one lacks, and can choose the wrong order."], "values": {"anisotropy_constant_MJ_per_m3": null, "spin_magnetisation_T": 0.15, "orbital_moments_μB": {"spins along a": {"Ni": 0.028, "V": -0.038}}}, "structure": {"cell": {"a": 5.711}, "sites": [["Ni", "3c", 0, 0.5, 0.5], ["V", "1b", 0.5, 0.5, 0.5], ["Te", "4e", 0.2415, 0.2415, 0.2415]], "relaxed_in": "r²SCAN", "starting_structure": "a calculated one, made by putting other elements into a structure from the Materials Project or the Crystallography Open Database and relaxing it with the learned potential PET-OMat"}, "ground_state": {"method": "r²SCAN", "program": "dft", "energy_above_hull_meV_per_atom": 57, "magnetic_order": "ferromagnetic"}, "notes_on_the_results": {"notes": ["Spin–orbit coupling is added to the collinear state by second variation. In r²SCAN the spin moments within atomic spheres are Ni 0.37, V 1.03 μB.", "The crystal and its order are cubic, so to second order in the coupling no direction is favoured. The fourth-order constant that is left isn't calculated. In a metal it is usually some hundredths of a MJ/m³, but can be much more where an atom has a large orbital moment."]}, "run_times": {"this_property": ["r²SCAN single point with force-theorem magnetic anisotropy (8 atoms, 256 k-points, spin-polarised): 69 s on 4 vCPUs (AMD EPYC)."]}}